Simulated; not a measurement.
{"formula": "Ca2ScPt3Si4", "space_group": "P-4m2", "property": "relaxed structure and formation energy", "method": {"name": "r²SCAN", "program": "dft", "known_error": "On alloys and other crystals with few anions or none in our tests, it missed measured formation enthalpies by 0.05 eV per atom and volumes by 1.5% on average. Its competing phases and elements may have used any of our builds. Put on one zero, their energies agreed within 0.13 meV per atom in nine of ten, but about one magnetic run in fifty ended in another state."}, "notes": ["A learned potential took the relaxation's first steps, and DFT finished it. No distortion of lower symmetry was looked for, except any that an order of spins or orbitals brings, so the crystal may be unstable against one.", "The values with spin–orbit coupling rest on a further run, with no atom moved. All the others leave it out.", "The hull is built from a list of measured and predicted phases of these elements, in the same method. Most of those were relaxed by a learned potential and then loosely by DFT, which in a few left the potential's cell as it was.", "In our tests the cohesive energies of 22 transition metals missed by 0.4 eV per atom on average, and a compound carries its elements' errors in proportion.", "The states at the Fermi level are averaged over about 0.1 eV.", "A label such as Pt1 counts that element's sites, in the structure's order.", "The formation energy is relative to fcc Ca, hcp Sc (ferromagnetic in r²SCAN, unlike the real metal; the moments lower that metal by about 40 meV per Sc atom), fcc Pt and diamond Si.", "Our list of phases has no other structure of this formula, so none was compared."], "values": {"formation_energy_eV_per_atom": -0.937, "energy_above_hull_meV_per_atom": 113, "cohesive_energy_eV_per_atom": 5.33, "band_gap_eV": 0.0, "states_at_fermi_level_per_eV_per_atom": 0.46, "unenhanced_sommerfeld_coefficient_mJ_per_K2_per_mol_of_atoms": 1.08, "density_g_per_cm3": 7.45, "volume_Å3_per_atom": 18.35, "magnetic_order": "none", "formation_energy_with_spin_orbit_eV_per_atom": -0.931, "band_gap_with_spin_orbit_eV": 0.0, "states_at_fermi_level_with_spin_orbit_per_eV_per_atom": 0.47, "dimensions_of_bonding": 3, "is_polar": false, "nearest_neighbours_Å": {"Pt–Si": 2.43, "Sc–Si": 2.64, "Ca–Si": 3.14}, "neighbours": {"Ca": "8 Si (4 at 3.14 and 4 at 3.30 Å), 6 Pt (4 at 3.22 and 2 at 3.44 Å) and 2 Sc at 3.44 Å", "Sc": "4 Si at 2.64 Å, 4 Pt at 2.94 Å and 4 Ca at 3.44 Å", "Pt1": "4 Si at 2.64 Å, 4 Sc at 2.94 Å and 4 Ca at 3.44 Å", "Pt2": "5 Si at 2.43 Å and 4 Ca at 3.22 Å", "Si1 and Si2": "4 Pt at 2.43 Å, 4 Si at 2.94 Å and 4 Ca at 3.30 Å", "Si3": "3 Pt (1 at 2.43 and 2 at 2.64 Å), 2 Sc at 2.64 Å and 4 Ca at 3.14 Å"}, "shortest_distances_of_other_pairs_Å": {"Pt–Pt": 3.86}, "lowest_mixture_of_other_formulas": [{"formula": "CaPtSi", "space_group": "P2_13", "share_of_atoms": 0.3, "formation_energy_eV_per_atom": -1.071, "structure_is_from": "the Materials Project"}, {"formula": "ScPtSi", "space_group": "Pnma", "share_of_atoms": 0.3, "formation_energy_eV_per_atom": -1.272, "structure_is_from": "the Materials Project"}, {"formula": "Ca2Pt3Si5", "space_group": "Ibam", "share_of_atoms": 0.25, "formation_energy_eV_per_atom": -0.881, "structure_is_from": "the Materials Project"}, {"formula": "Ca2PtSi3", "space_group": "P6/mmm", "share_of_atoms": 0.15, "formation_energy_eV_per_atom": -0.848, "structure_is_by_analogy": true}], "energy_above_that_mixture_meV_per_atom": 113}, "structure": {"cell": {"a": 4.154, "c": 10.629}, "sites": [["Ca", "2g", 0, 0.5, 0.2583], ["Sc", "1a", 0, 0, 0], ["Pt", "1b", 0.5, 0.5, 0], ["Pt", "2g", 0, 0.5, 0.6178], ["Si", "1c", 0.5, 0.5, 0.5], ["Si", "1d", 0, 0, 0.5], ["Si", "2g", 0, 0.5, 0.8462]], "relaxed_in": "r²SCAN", "before_relaxation": {"source": "a calculated one from the Alexandria database", "space_group": "P-4m2", "cell": {"a": 4.166, "c": 10.728}, "sites": [["Ca", "2g", 0, 0.5, 0.2567], ["Sc", "1a", 0, 0, 0], ["Pt", "1b", 0.5, 0.5, 0], ["Pt", "2g", 0, 0.5, 0.6185], ["Si", "1c", 0.5, 0.5, 0.5], ["Si", "1d", 0, 0, 0.5], ["Si", "2g", 0, 0.5, 0.8467]]}}, "notes_on_the_results": {"notes": ["No lower state came from starting with parallel spins."]}, "run_times": {"relaxation_and_ground_state": ["The learned potential PET-MAD, first guess at the structure, which DFT may not use (10 atoms): 12 s on 4 vCPUs (AMD EPYC).", "r²SCAN single point, 5 runs (10 atoms): from 15 s (196 k-points, light settings) to 31 s (486 k-points) on 4 vCPUs (Intel Xeon), summing to 2.0 min.", "r²SCAN relaxation (10 atoms, 196 k-points, 5 steps): 35 s on 4 vCPUs (Intel Xeon).", "r²SCAN single point with band energies (10 atoms, 256 k-points, bands at 126 k-points): 10 s on 16 vCPUs (AMD EPYC).", "r²SCAN single point with density of states (10 atoms, 147 k-points, 1,176-point k-mesh for the density of states): 16 s on 4 vCPUs (Intel Xeon).", "r²SCAN+SOC single point with density of states (10 atoms, 147 k-points, 1,176-point k-mesh for the density of states): 33 s on 16 vCPUs (Intel Xeon).", "Together these used 24 vCPU-minutes."]}}